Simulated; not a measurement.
{"formula": "LaNiRuP2", "space_group": "I-4m2", "property": "Mössbauer parameters", "of": {"nucleus": "99Ru"}, "method": {"name": "r²SCAN", "program": "dft", "known_error": "In our tests its isomer shifts missed 11 measured ones by 0.06 mm/s on average, of a range of 1.9."}, "notes": ["The parameters are for atoms at rest. Velocities are for the γ ray of 89.4 keV. The coupling is eQVzz, for the excited level's tabulated quadrupole moment Q of +231 mb (Stone, IAEA, INDC(NDS)-0833, 2021).", "The hyperfine field rests on the calculated magnetic order, leaves out its orbital and dipolar parts, which can be as large, and isn't given as a value. In our tests on two oxides, with parallel spins, it was 0.9 and 2.9 times the measured one.", "The isomer shift is against Ru metal, from the density at the nucleus by a straight line that is fitted to the measured shifts of 11 sites. Four of those are complex ions, which we calculated in salts of our own choice. We haven't compared this nucleus's calculated couplings with measured ones.", "The gradients are those of the magnetic state, whose order, uneven filling of the orbitals or slight distortion can give a site a gradient or an asymmetry that the structure's symmetry forbids."], "caution": "The crystal's structure or ground state is in some doubt; see the notes after the results.", "structure": {"cell": {"a": 3.821, "c": 11.726}, "sites": [["La", "2a", 0, 0, 0], ["Ni", "2c", 0, 0.5, 0.25], ["Ru", "2d", 0, 0.5, 0.75], ["P", "4e", 0, 0, 0.3576]], "relaxed_in": "r²SCAN", "starting_structure": "a calculated one from the Alexandria database"}, "values": {"sites": {"Ru": {"isomer_shift_mm_per_s": -0.29, "quadrupole_coupling_mm_per_s": -0.08, "Vzz_1e21_V_per_m2": -1.06, "asymmetry": 0, "Vzz_axis": "along c", "contact_hyperfine_field_T": null}}}, "ground_state": {"method": "r²SCAN", "program": "dft", "energy_above_hull_meV_per_atom": 67, "magnetic_order": "ferromagnetic", "kind_of_order_is_decided_in_this_method": false}, "notes_on_the_results": {"notes": ["At Ru the calculation gives a contact hyperfine field of −2.1 T, counted as positive along the crystal's net spin moment.", "By Löwdin's projections, Ru's d orbitals hold 7.47 electrons, and dxy + dx²−y² − (dxz + dyz)/2 − dz² is −0.09, with z along the axis of Vzz. These counts move charge from anions to cations, so they compare only between sites with like neighbours, and to about 0.03 electron. A positive imbalance makes Vzz more positive, but uneven p orbitals, which aren't counted, often outweigh it.", "The remaining notes are on the crystal's structure and ground state.", "The magnetic order is undecided, since the lowest states are too close to rank with confidence. DFT often gives a metal weak moments that the real one lacks, so this one's may not be real."]}, "run_times": {"this_property": ["r²SCAN single point with electric field gradients (5 atoms, 4,608 k-points, spin-polarised): 59 s on 16 vCPUs (AMD EPYC).", "r²SCAN single point with electric field gradients (5 atoms, 2,304 k-points, spin-polarised): 1.8 min on 4 vCPUs (AMD EPYC).", "r²SCAN single point (5 atoms, 972 k-points, spin-polarised): 71 s on 4 vCPUs (AMD EPYC).", "Together these used 27 vCPU-minutes."]}}